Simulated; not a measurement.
{"formula": "NH4Sn(SO4)F", "space_group": "P2_1/c", "property": "surface energy and band edges", "of": {"face": "(0 0 1)", "termination": "HO (out of HO2), with O at 0.41 Å, NS (out of NHS) at 0.98 Å, H (out of NHS) at 1.20 Å, O at 1.29 Å, 2 H at 1.40 Å, F at 2.00 Å, O (out of HO2) at 2.25 Å, Sn at 2.91 Å, Sn at 3.30 Å, HO2 at 4.03 Å, F at 4.21 Å, O at 4.47 Å, 2 H at 4.82 Å, O at 4.93 Å, NHS at 5.03 Å, NHS at 5.24 Å, O at 5.34 Å, 2 H at 5.45 Å, O at 5.80 Å, F at 6.06 Å, HO2 at 6.24 Å and Sn at 6.97 Å beneath it as cut"}, "method": {"name": "r²SCAN+rVV10 on a slab, with HSE06 for the band edges that are marked so", "program": "dft", "known_error": "In our tests on ten faces, ionisation energies were on average 0.4 eV off in HSE06 and 0.8 in r²SCAN, and up to 1.1 and 1.7 too low (MgO), and seven faces' affinities 0.3 and 0.4 eV off on average, and up to 0.9 and 1.2; the surface energy is untested."}, "notes": ["The band edges are the crystal's own, and leave out the face's states in the gap.", "Layers, chains or molecules can stay where the learned potential left them, with forces under the limit, so the outer atoms' moves are unsure.", "The cut isn't flat, but goes round some atoms.", "The slab is bare and stoichiometric. A learned potential (PET-OMat) chose its cut and starting positions, from which r²SCAN+rVV10 relaxed it, with its middle held. A reconstruction may have been missed.", "The values leave out spin–orbit coupling.", "The remaining notes are on the crystal's structure and ground state.", "The gap in r²SCAN+rVV10 is typically 20 to 30% too narrow, by our tests."], "caution": "Some of these results are doubtful; see the notes after them.", "values": {"surface_energy_J_per_m2": 0.45, "ionisation_energy_eV": 7.31, "electron_affinity_eV": 2.85, "ionisation_energy_hse06_eV": 7.8, "electron_affinity_hse06_eV": 2.51, "gap_at_face_eV": 2.6, "filled_surface_states_above_valence_top_eV": 0.83, "empty_surface_states_below_conduction_bottom_eV": 1.03, "tensile_surface_stress_averaged_over_directions_N_per_m": -0.1, "outer_atoms_move_out_from_slab_middle_A": {"H": 0.04, "O": -0.21}}, "structure": {"cell": {"a": 4.79, "b": 13.935, "c": 8.107, "beta": 89.87}, "sites": [["N", "4e", 0.2354, 0.0518, 0.2399], ["H", "4e", 0.048, 0.0743, 0.2885], ["H", "4e", 0.2325, 0.06, 0.1138], ["H", "4e", 0.2641, -0.0198, 0.2645], ["H", "4e", 0.3979, 0.0902, 0.2901], ["Sn", "4e", 0.1823, 0.7388, 0.9757], ["S", "4e", 0.2793, 0.1443, 0.765], ["O", "4e", 0.1231, 0.1307, 0.6063], ["O", "4e", 0.2045, 0.2405, 0.8323], ["O", "4e", 0.2161, 0.0674, 0.8805], ["O", "4e", 0.4162, 0.6439, 0.7753], ["F", "4e", 0.2708, 0.6309, 0.1363]], "relaxed_in": "r²SCAN+rVV10", "starting_structure": "a measured one from the Crystallography Open Database", "slab": {"atoms": 144, "thickness_A": 24.3, "surface_cell": {"a": 4.79, "b": 13.93, "gamma": 90.0}}}, "ground_state": {"method": "r²SCAN+rVV10", "program": "dft", "energy_above_hull_meV_per_atom": 45, "magnetic_order": "none"}, "notes_on_the_results": {"notes": ["The surface stress isn't converged with thickness: a thinner slab gives -0.4 N/m.", "The cut breaks 3.0 Sn–O (2.43 Å) bonds per nm², besides 6.0 H···O (1.90 Å) hydrogen bonds, for the two new faces together.", "The remaining notes are on the crystal's structure and ground state.", "Learned potentials relaxed some other structures of this formula and put them higher, and DFT didn't calculate them, so one may still be lower."]}, "run_times": {"this_property": ["The learned potential PET-OMat, first guess at the structure, which DFT may not use (48 atoms): 13 s on 4 vCPUs (Intel Xeon).", "The learned potential PET-OMat, screening and relaxations of candidate slabs, 5 runs: from 7 s (at most 128 atoms) to 25 min (at most 200 atoms, 9 faces) on 16 vCPUs, summing to 44 min.", "r²SCAN+rVV10 relaxation in a fixed cell, 8 runs (cell with vacuum): from 33 s (48 atoms, 8 k-points, 9 steps) to 6.0 min (144 atoms, 8 k-points, 10 steps) on 16 vCPUs, summing to 21 min.", "r²SCAN+rVV10 single point, 15 runs: from 10 s (96 atoms, 3 k-points, cell with vacuum) to 1.8 min (240 atoms, 6 k-points, cell with vacuum) on 16 vCPUs, summing to 9.3 min.", "r²SCAN+rVV10 single point with band energies, 6 runs: from 13 s (48 atoms, 12 k-points, bands at 1 k-point) to 7.4 min (240 atoms, 6 k-points, bands at 14 k-points, cell with vacuum) on 16 vCPUs (Intel Xeon), summing to 17 min.", "HSE06 single point with band energies (48 atoms, 12 k-points, bands at 1 k-point): 33 s on 16 vCPUs (Intel Xeon).", "HSE06 single point, 4 runs (cell with vacuum): from 24 s (48 atoms, 6 k-points) to 2.8 min (96 atoms, 3 k-points) on 16 vCPUs, summing to 6.5 min.", "Together these used 26 vCPU-hours.", "These runs were for 4 cuts of its faces together."]}}